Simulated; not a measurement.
{"formula": "PtPb2", "space_group": "I4/mcm", "property": "plasma frequency and Fermi velocity", "method": {"name": "r²SCAN", "program": "The DFT code and BoltzTraP2 26.3.1", "known_error": "In our tests on 28 metals, its plasma frequencies missed the measured ones by 13% in the median and were mostly too high, most of all in the magnets Fe and FeSn, at 1.7 and 2.6 times the measured."}, "notes": ["BoltzTraP2 interpolated the bands from 936 irreducible k-points. The sums over the Fermi surface are at 300 K, without spin–orbit coupling. The plasma frequency is Drude's, unscreened. All electrons are taken to have one mean free path λ, which isn't calculated. Correlations that make electrons heavier are left out.", "The remaining notes are on the crystal's structure and ground state.", "A real form can lie above another if it is made at high pressure or temperature. DFT can also misrank two forms, as r²SCAN puts rutile above anatase, and hcp Co above bcc."], "values": {"plasma_frequency_eV": 5.26, "rms_fermi_velocity_1e5_m_per_s": 7.38, "resistivity_times_mean_free_path_1e-16_ohm_m2": 13.9, "lowest_plasma_frequency_eV": 4.27, "highest_plasma_frequency_eV": 5.69, "resistivity_times_mean_free_path_along_best_axis_1e-16_ohm_m2": 12.1, "resistivity_times_mean_free_path_along_worst_axis_1e-16_ohm_m2": 20.2}, "structure": {"cell": {"a": 7.018, "c": 5.807}, "sites": [["Pt", "4a", 0, 0, 0.25], ["Pb", "8h", 0.1611, 0.6611, 0]], "relaxed_in": "r²SCAN", "starting_structure": "a calculated one from the Materials Project"}, "ground_state": {"method": "r²SCAN", "program": "dft", "energy_above_hull_meV_per_atom": 61, "magnetic_order": "none"}, "notes_on_the_results": {"notes": ["The plasma frequency is 5.69 eV in the ab plane and 4.27 along c, with a root mean square of 5.26. On their own k-mesh, these sums have 0.46 states per eV and atom at the Fermi level.", "The resistivity times λ is 12.1 × 10⁻¹⁶ Ω m² in the ab plane and 20.2 along c, with a harmonic mean of 13.9.", "The remaining notes are on the crystal's structure and ground state.", "Another structure of this formula, one built by analogy with a form of PtSn₂, in space group Fm-3m, lies 53 meV per atom below the crystal."]}, "run_times": {"this_property": ["r²SCAN single point with band energies, 2 runs (6 atoms, 7×7×7 k-mesh): 11 s (bands at 59 k-points) and 18 s (bands at 150 k-points) on 4 vCPUs (AMD EPYC).", "r²SCAN single point with band energies, 5 runs (6 atoms, 7×7×7 k-mesh): from 10 s (bands at 349 k-points) to 16 s (bands at 936 k-points) on 16 vCPUs (AMD EPYC), summing to 66 s.", "BoltzTraP2, band interpolation and Boltzmann transport, 4 runs (6 atoms, 5 bands): from 10 s (59 irreducible k-points) to 22 s (936 irreducible k-points) on 4 vCPUs (AMD EPYC), summing to 60 s.", "Together these used 24 vCPU-minutes."]}}